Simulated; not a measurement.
{"formula": "KMgCrSe3", "space_group": "P2_1/m", "property": "electric field gradients and quadrupole couplings", "method": {"name": "r²SCAN+rVV10", "program": "dft", "known_error": "In our tests on 74 crystals, none a known magnet or with a U, 83 quadrupole couplings lay typically 10% from the measured ones, but small ones can be far off, and in four salts with nearly degenerate d orbitals Fe's Mössbauer splittings were mostly 1.6 to 3 times too large."}, "notes": ["The gradients are for atoms at rest. Vzz is the tensor's principal value of largest size. A coupling is the size of eQVzz/h, for the isotope's tabulated quadrupole moment Q (Stone, IAEA, INDC(NDS)-0833, 2021). A site's number counts its element's sites in the structure's order.", "The gradients are those of the magnetic state, whose order, uneven filling of the orbitals or slight distortion can give a site a gradient or an asymmetry that the structure's symmetry forbids. Where it makes a site's atoms differ, the largest is given. An NQR line leaves out the hyperfine field of that order, which would split it.", "The remaining notes are on the crystal's structure and ground state.", "Without a U, the gap in r²SCAN+rVV10 of a compound with moments on an open d shell can be several times too narrow.", "r²SCAN+rVV10 can choose the wrong magnetic order, or give one to a crystal that really has none."], "caution": "Some of these results are doubtful; see the notes after them.", "structure": {"cell": {"a": 8.319, "b": 3.934, "c": 9.768, "beta": 110.43}, "sites": [["K", "2e", 0.2307, 0.25, 0.2472], ["Mg", "2e", 0.0913, 0.25, 0.6211], ["Cr", "2e", 0.669, 0.25, 0.1317], ["Se", "2e", 0.1258, 0.25, 0.8819], ["Se", "2e", 0.5271, 0.25, 0.8626], ["Se", "2e", 0.7657, 0.25, 0.4491]], "relaxed_in": "r²SCAN+rVV10", "starting_structure": "a calculated one from the Open Quantum Materials Database"}, "values": {"sites": {"K": {"Vzz_1e21_V_per_m2": -0.56, "asymmetry": 0.55, "isotope": "39K", "quadrupole_coupling_size_MHz": 0.81, "highest_NQR_line_MHz": 0.425}, "Mg": {"Vzz_1e21_V_per_m2": -1.03, "asymmetry": 0.74, "Vzz_axis": "along c (towards a neighbouring Se)", "isotope": "25Mg", "quadrupole_coupling_size_MHz": 4.96, "highest_NQR_line_MHz": 1.37}, "Cr": {"Vzz_1e21_V_per_m2": 2.47, "asymmetry": 0.24, "isotope": "53Cr", "quadrupole_coupling_size_MHz": 8.96, "highest_NQR_line_MHz": 4.52}, "Se1": {"Vzz_1e21_V_per_m2": 7.31, "asymmetry": 0.99}, "Se2": {"Vzz_1e21_V_per_m2": -7.38, "asymmetry": 0.51}, "Se3": {"Vzz_1e21_V_per_m2": -8.15, "asymmetry": 1.0}}}, "ground_state": {"method": "r²SCAN+rVV10", "program": "dft", "energy_above_hull_meV_per_atom": 78, "magnetic_order": "ferromagnetic", "kind_of_order_is_decided_in_this_method": false}, "notes_on_the_results": {"notes": ["Where the asymmetry is near 1, Vzz's sign and axis say little.", "The remaining notes are on the crystal's structure and ground state.", "The magnetic order is undecided, since the lowest states are too close to rank with confidence.", "The gap depends on the order: in r²SCAN+rVV10 and on the same k-points, another state, with opposed spins and no net moment, has a gap that is 0.26 eV wider."]}, "run_times": {"this_property": ["r²SCAN+rVV10 single point with electric field gradients (12 atoms, 140 k-points, spin-polarised): 39 s on 16 vCPUs (Intel Xeon)."]}}